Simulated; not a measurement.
{"formula": "CaMn2As2", "space_group": "I4/mmm", "property": "electric field gradients and quadrupole couplings", "method": {"name": "r²SCAN", "program": "dft", "known_error": "In our tests on 74 crystals, none a known magnet or with a U, 83 quadrupole couplings lay typically 10% from the measured ones, but small ones can be far off, and in four salts with nearly degenerate d orbitals Fe's Mössbauer splittings were mostly 1.6 to 3 times too large."}, "notes": ["The gradients are for atoms at rest. Vzz is the tensor's principal value of largest size. A coupling is the size of eQVzz/h, for the isotope's tabulated quadrupole moment Q (Stone, IAEA, INDC(NDS)-0833, 2021).", "The gradients are those of the magnetic state, whose order, uneven filling of the orbitals or slight distortion can give a site a gradient or an asymmetry that the structure's symmetry forbids. Where it makes a site's atoms differ, the largest is given. An NQR line leaves out the hyperfine field of that order, which would split it.", "The remaining notes are on the crystal's structure and ground state.", "r²SCAN can choose the wrong magnetic order, or give one to a crystal that really has none."], "caution": "The crystal's structure or ground state is in some doubt; see the notes after the results.", "structure": {"cell": {"a": 4.005, "c": 12.754}, "sites": [["Ca", "2a", 0, 0, 0], ["Mn", "4d", 0, 0.5, 0.25], ["As", "4e", 0, 0, 0.3704]], "relaxed_in": "r²SCAN", "starting_structure": "a calculated one from the Alexandria database"}, "values": {"sites": {"Ca": {"Vzz_1e21_V_per_m2": -0.067, "asymmetry": 0.0, "isotope": "43Ca", "quadrupole_coupling_size_MHz": 0.066, "highest_NQR_line_MHz": 0.014}, "Mn": {"Vzz_1e21_V_per_m2": 2.62, "asymmetry": 0.0, "isotope": "55Mn", "quadrupole_coupling_size_MHz": 20.9, "highest_NQR_line_MHz": 6.27}, "As": {"Vzz_1e21_V_per_m2": 0.173, "asymmetry": 0.0, "Vzz_axis": "along c", "isotope": "75As", "quadrupole_coupling_size_MHz": 1.3, "highest_NQR_line_MHz": 0.649}}}, "ground_state": {"method": "r²SCAN", "program": "dft", "energy_above_hull_meV_per_atom": 84, "magnetic_order": "antiferromagnetic"}, "notes_on_the_results": {"notes": ["By Löwdin's projections, As's p orbital along the axis of Vzz holds 1.42 electrons, and the two across it 1.44 each on average. These counts move charge from anions to cations, so they compare only between sites with like neighbours, and to about 0.03 electron. In our tests an imbalance of under 0.2 electron followed the gradient poorly.", "The remaining notes are on the crystal's structure and ground state.", "The crystal lies 84 meV per atom above another structure of this formula, one from the Materials Project in space group P-3m1.", "Calculated moments can open a gap as narrow as this crystal's in one that is really a metal, as r²SCAN's do in TaSe₂, though a real gap may also be wider."]}, "run_times": {"this_property": ["r²SCAN single point with electric field gradients (5 atoms, 400 k-points, spin-polarised): 24 s on 4 vCPUs (AMD EPYC).", "r²SCAN single point (5 atoms, 400 k-points, spin-polarised): 32 s on 4 vCPUs (AMD EPYC).", "Together these used 3.7 vCPU-minutes."]}}